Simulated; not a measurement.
{"material": "Pnma Ni₂Ge(001) on P-3m1 TiSe₂(0001)", "family": "joints between two conductors", "design": {"substrate": "TiSe2", "film": "Ni2Ge", "fit": 1}, "method": "One abrupt interface between two stoichiometric slabs in vacuum, at 0 K, with the film strained to the substrate. Indices are on the axes of each space group's standard setting. Each crystal was relaxed beforehand in r²SCAN+rVV10 in VASP. The learned potential PET-MAD ranked its faces and endings, and with D3 chose the arrangement, and but for magnetic metals and some other magnets set the film's thinning and inner displacements and each slab's far face, which DFT holds as they are. r²SCAN+rVV10 in our DFT code (PAW, 480 eV, dipole correction) relaxed up to 6 Å on each side of the interface, and the same atoms of each slab alone, for up to three pairs of endings. The values are those of the pair with the highest work of separation less the cost of its two cuts, which is the potential's less what the bare slabs gain in DFT.", "check_against_measurements": {"summary": "The works were compared with published values for 30 pairs. The 6 pairs of solid elements, whose values rest on estimated surface energies, were 0.27 J/m² off (root mean square), but the 24 of a metal on a carbide, nitride or boride, mostly measured as liquid drops and then raised by 28% (the median by which the solid metals' calculated surface energies exceed their liquids' measured surface tensions), were 1.3 J/m² too high on average, and their differences hardly beat predicting none (1.15 against 1.26 J/m²). The work functions of 41 faces, nearly all of elements, were 0.31 eV off, and 0.11 eV too low on average. Works between other compounds, and the distance, are unchecked. About a fifth of the library was added after this comparison: most of its magnets, ordered alloys and semimetals, every crystal of over 24 atoms, and those with Pr, Nd or a noble gas.", "properties": {"work of separation": {"bar": "missed, with an error in a change of 1.18 J/m², against a bar of 0.45 and 1.44 for predicting no change", "least_change_taken_as_resolved": "1.45 J/m²"}, "contact potential": {"bar": "missed, with an error in a change of 0.41 eV, against a bar of 0.30 and 0.82 for predicting no change", "least_change_taken_as_resolved": "0.45 eV"}}}, "warnings": ["Nothing tests how far the two crystals would react in time, or whether this interface could be grown. Other faces, endings or oxygen contents can give very different values."], "caution": "Some of these results are doubtful; see the notes after them.", "substrate": {"formula": "TiSe2", "space_group": "P-3m1", "lattice_lengths_A": [3.546, 3.546, 6.074], "face": "(0001)", "cells_in_the_ending": 1, "outer_planes_before_relaxing": "Se, Ti at 1.5 Å", "on_the_relaxed_bare_face": "each element's outermost atom lies at a depth of 0.0 Å for Se and 1.5 Å for Ti", "bare_work_function_eV": 5.51}, "film": {"formula": "Ni2Ge", "space_group": "Pnma", "lattice_lengths_A": [5.055, 3.787, 7.165], "face": "(001)", "cells_in_the_ending": 1, "outer_planes_before_relaxing": "Ni, Ni at 0.6 Å, Ge at 1.3 Å, Ni at 1.7 Å", "on_the_relaxed_bare_face": "each element's outermost atom lies at a depth of 0.0 Å for Ni and 0.5 Å for Ge", "note": "The lattice lengths are the unstrained crystal's, and the bare levels the strained film's.", "bare_work_function_eV": 4.8}, "fit": "4 cells of Ni₂Ge(001) on 7 of TiSe₂(0001), with [1-10] along [1-100], in 76.2 Å² and 138 atoms; the film is strained by +2.8% and −3.2% in the plane and +0.1% along its normal", "values": {"work_of_separation_J_per_m2": 1.49, "shortest_distance_across_A": 2.21, "contact_potential_eV": -0.71}, "standard_errors": {}, "definitions": {"work_of_separation_J_per_m2": "The energy to part the interface into two relaxed slabs, with the film still strained.", "shortest_distance_across_A": "The shortest distance between an atom of the substrate and one of the film.", "contact_potential_eV": "The film's work function less the substrate's, on the bare faces that join."}, "search": ["the learned potential PET-MAD, with D3's dispersion, relaxed 48 placings of 3 pairs of endings, and has a work of separation of 1.68 J/m² for this one", "TiSe₂ ends, before relaxing and in one cell of its face, in Se, Ti at 1.5 Å", "Ni₂Ge ends, before relaxing and in one cell of its face, in Ni, Ni at 0.6 Å, Ge at 1.3 Å, Ni at 1.7 Å"], "other_endings": ["in the same DFT with Ni₂Ge ending in Ni, Ge at 0.4 Å, Ni at 1.1 Å, Ni at 1.7 Å, which ranks 0.52 J/m² behind: contact potential −0.84 eV and work of separation 0.89 J/m², with a bare work function of 4.67 eV for Ni₂Ge and Ni–Se nearest across (its joined cell's furthest atom, of Ni, moved 0.29 Å)", "in the same DFT with Ni₂Ge ending in Ge, Ni at 0.4 Å, Ni at 1.2 Å, Ge at 1.6 Å, which ranks 0.85 J/m² behind: contact potential −0.57 eV and work of separation 0.63 J/m², with a bare work function of 4.93 eV for Ni₂Ge and Ni–Se nearest across (its joined cell's furthest atom, of Ni, moved 0.68 Å)"], "bonding": "shortest distance across 2.21 Å (Ni–Se, the film's atom first); contacts within 1.17 times their covalent radii and 0.7 Å of both atoms' shortest: Ni–Se 15.7 per nm² at 2.21–2.85 Å, Ni–Ti 1.3 per nm² at 2.98 Å", "structure": {"cell_A": [[0.0, 6.142, 0.0], [-12.412, -3.071, 0.0], [0.0, 0.0, 38.4]], "symbols": "Se Ti Se Se Ti Se Se Ti Se Se Ti Se Se Ti Se Se Ti Se Se Ti Se Se Ti Se Se Ti Se Se Ti Se Se Ti Se Se Ti Se Se Ti Se Se Ti Se Ge Ni Ni Ge Ni Ni Ge Ni Ni Ge Ni Ni Ge Ni Ni Ge Ni Ni Ge Ni Ni Ge Ni Ni Ge Ni Ni Ge Ni Ni Ge Ni Ni Ge Ni Ni Ge Ni Ni Ge Ni Ni Ge Ni Ni Ge Ni Ni Ge Ni Ni Ge Ni Ni Ge Ni Ni Ge Ni Ni Ge Ni Ni Ge Ni Ni Ge Ni Ni Ge Ni Ni Ge Ni Ni Ge Ni Ni Ge Ni Ni Ge Ni Ni Ge Ni Ni Ge Ni Ni Ge Ni Ni Ge Ni Ni", "substrate_atoms": 42, "positions_from_the_learned_potential_A": [[-8.87, 1.02, 7.09], [-10.65, -0.01, 8.61], [-10.64, 2.05, 10.13], [-8.93, 1.01, 13.06], [-10.62, -0.1, 14.65], [-10.61, 1.94, 16.2], [-5.32, 1.02, 7.09], [-7.1, -0.01, 8.61], [-7.1, 2.05, 10.13], [-5.33, 1.08, 13.04], [-7.13, 0.07, 14.5], [-7.02, 2.13, 16.03], [-7.09, 4.09, 7.09], [-8.87, 3.06, 8.61], [-8.87, -1.02, 10.13], [-7.14, 4.14, 13.03], [-8.89, 3.04, 14.57], [-8.8, -1.05, 16.23], [-1.78, 1.02, 7.09], [-3.55, -0.01, 8.61], [-3.55, 2.05, 10.13], [-1.73, 0.99, 13.08], [-3.58, 0.07, 14.57], [-3.57, 2.17, 16.17], [-3.55, 4.09, 7.09], [-5.33, 3.06, 8.61], [-5.32, -1.02, 10.13], [-3.5, 4.15, 13.06], [-5.32, 3.18, 14.45], [-5.39, -0.95, 16.08], [-10.64, -2.05, 7.09], [-0.01, 6.13, 8.61], [-0.0, 2.05, 10.13], [-10.63, -2.08, 13.06], [-12.33, 2.98, 14.55], [-0.04, 1.93, 16.15], [-0.0, 4.09, 7.09], [-1.78, 3.06, 8.61], [-1.78, 5.12, 10.13], [-12.36, 0.94, 13.09], [-1.75, 3.03, 14.54], [-1.77, 5.12, 15.99], [-8.75, -0.69, 31.31], [-7.24, 1.2, 30.86], [-6.73, -1.22, 30.14], [-5.24, 0.63, 29.83], [-9.22, -1.18, 28.94], [-7.68, 0.74, 28.45], [-6.88, -1.39, 27.77], [-5.29, 0.67, 27.41], [-8.78, -0.7, 26.51], [-7.17, 1.37, 26.15], [-6.38, -0.76, 25.45], [-4.83, 1.16, 24.88], [-8.72, -0.55, 24.18], [-7.23, 1.24, 23.79], [-6.85, -1.25, 22.94], [-5.34, 0.54, 22.59], [-9.22, -1.14, 21.79], [-7.67, 0.76, 21.35], [-6.86, -1.37, 20.55], [-5.31, 0.69, 20.26], [-8.65, -0.59, 19.24], [-7.14, 1.35, 18.82], [-6.2, -0.79, 18.31], [-4.65, 1.19, 18.0], [-2.54, 0.85, 31.31], [-1.03, 2.74, 30.86], [-0.52, 0.32, 30.14], [-11.45, -0.9, 29.83], [-3.02, 0.36, 28.94], [-1.47, 2.28, 28.45], [-0.67, 0.15, 27.77], [-11.49, -0.87, 27.41], [-2.57, 0.84, 26.51], [-0.97, 2.91, 26.15], [-0.17, 0.78, 25.45], [-11.03, -0.37, 24.88], [-2.52, 0.99, 24.18], [-1.02, 2.77, 23.79], [-0.61, 0.3, 22.92], [-11.52, -0.99, 22.54], [-3.04, 0.39, 21.86], [-1.43, 2.26, 21.37], [-0.63, 0.14, 20.52], [-11.43, -0.76, 20.17], [-2.49, 0.96, 19.41], [-0.96, 2.98, 18.98], [-0.11, 0.9, 18.33], [-10.69, -0.35, 17.59], [-11.85, 1.62, 31.31], [-10.34, 3.51, 30.86], [-9.83, 1.08, 30.14], [-8.35, 2.93, 29.83], [-12.33, 1.13, 28.94], [-10.78, 3.04, 28.45], [-9.98, 0.92, 27.77], [-8.39, 2.97, 27.41], [-11.88, 1.61, 26.51], [-10.28, -2.47, 26.15], [-9.48, 1.55, 25.45], [-7.93, 3.47, 24.88], [-11.83, 1.76, 24.18], [-10.33, 3.54, 23.79], [-9.93, 1.06, 22.94], [-8.44, 2.86, 22.55], [-12.31, 1.15, 21.82], [-10.76, 3.08, 21.3], [-9.92, 0.96, 20.55], [-8.33, 2.98, 20.19], [-11.8, 1.65, 19.29], [-10.22, -2.36, 18.93], [-9.49, 1.67, 18.31], [-7.86, 3.54, 17.82], [-5.65, 3.15, 31.31], [-4.13, 5.04, 30.86], [-3.63, 2.62, 30.14], [-2.14, 4.47, 29.83], [-6.12, 2.66, 28.94], [-4.58, 4.58, 28.45], [-3.77, 2.45, 27.77], [-2.18, 4.51, 27.41], [-5.67, 3.14, 26.51], [-4.07, -0.93, 26.15], [-3.28, 3.08, 25.45], [-1.72, 5.0, 24.88], [-5.62, 3.29, 24.18], [-4.13, 5.07, 23.79], [-3.72, 2.61, 22.96], [-2.21, 4.39, 22.65], [-6.13, 2.68, 21.85], [-4.61, 4.6, 21.35], [-3.8, 2.47, 20.62], [-2.21, 4.5, 20.4], [-5.69, 3.13, 19.35], [-3.96, -0.87, 18.98], [-3.25, 3.13, 18.41], [-1.65, 5.12, 18.21]], "relaxed_positions_A": [[-8.87, 1.02, 7.09], [-10.65, -0.01, 8.61], [-10.64, 2.05, 10.13], [-8.93, 1.01, 13.08], [-10.61, -0.09, 14.65], [-10.6, 1.93, 16.22], [-5.32, 1.02, 7.09], [-7.1, -0.01, 8.61], [-7.1, 2.05, 10.13], [-5.31, 1.08, 13.1], [-7.15, 0.06, 14.51], [-7.02, 2.11, 16.06], [-7.09, 4.09, 7.09], [-8.87, 3.06, 8.61], [-8.87, -1.02, 10.13], [-7.14, 4.13, 13.07], [-8.88, 3.04, 14.61], [-8.8, -1.03, 16.23], [-1.78, 1.02, 7.09], [-3.55, -0.01, 8.61], [-3.55, 2.05, 10.13], [-1.76, 1.01, 13.12], [-3.57, 0.08, 14.65], [-3.56, 2.21, 16.21], [-3.55, 4.09, 7.09], [-5.33, 3.06, 8.61], [-5.32, -1.02, 10.13], [-3.51, 4.17, 13.11], [-5.32, 3.18, 14.49], [-5.42, -0.95, 16.13], [-10.64, -2.05, 7.09], [-0.01, 6.13, 8.61], [-0.0, 2.05, 10.13], [-10.62, -2.08, 13.09], [-12.35, 3.0, 14.54], [-0.04, 1.92, 16.17], [-0.0, 4.09, 7.09], [-1.78, 3.06, 8.61], [-1.78, 5.12, 10.13], [-12.36, 0.95, 13.1], [-1.73, 3.06, 14.56], [-1.74, 5.13, 16.04], [-8.73, -0.68, 31.34], [-7.22, 1.21, 30.9], [-6.71, -1.22, 30.18], [-5.22, 0.63, 29.86], [-9.2, -1.17, 28.98], [-7.66, 0.74, 28.49], [-6.86, -1.38, 27.81], [-5.26, 0.67, 27.45], [-8.76, -0.69, 26.55], [-7.15, 1.38, 26.19], [-6.36, -0.75, 25.49], [-4.81, 1.17, 24.92], [-8.7, -0.54, 24.22], [-7.21, 1.24, 23.83], [-6.83, -1.25, 22.98], [-5.33, 0.53, 22.62], [-9.2, -1.14, 21.85], [-7.66, 0.76, 21.35], [-6.88, -1.38, 20.59], [-5.3, 0.69, 20.27], [-8.67, -0.6, 19.24], [-7.17, 1.34, 18.87], [-6.22, -0.8, 18.36], [-4.67, 1.12, 17.94], [-2.52, 0.85, 31.34], [-1.01, 2.74, 30.9], [-0.5, 0.32, 30.18], [-11.43, -0.9, 29.86], [-3.0, 0.36, 28.98], [-1.45, 2.28, 28.49], [-0.65, 0.15, 27.81], [-11.47, -0.86, 27.45], [-2.55, 0.84, 26.55], [-0.95, 2.91, 26.19], [-0.15, 0.78, 25.49], [-11.01, -0.37, 24.92], [-2.5, 0.99, 24.22], [-1.0, 2.77, 23.83], [-0.6, 0.3, 22.96], [-11.51, -0.99, 22.57], [-3.03, 0.39, 21.9], [-1.42, 2.26, 21.37], [-0.65, 0.12, 20.57], [-11.42, -0.75, 20.21], [-2.52, 0.95, 19.43], [-0.97, 2.99, 19.02], [-0.13, 0.92, 18.38], [-10.72, -0.36, 17.62], [-11.83, 1.62, 31.34], [-10.32, 3.51, 30.9], [-9.81, 1.09, 30.18], [-8.32, 2.94, 29.86], [-12.31, 1.13, 28.98], [-10.76, 3.05, 28.49], [-9.96, 0.92, 27.81], [-8.37, 2.98, 27.45], [-11.86, 1.61, 26.55], [-10.26, -2.46, 26.19], [-9.46, 1.55, 25.49], [-7.91, 3.47, 24.92], [-11.81, 1.76, 24.22], [-10.31, 3.54, 23.83], [-9.92, 1.06, 22.97], [-8.42, 2.85, 22.58], [-12.3, 1.16, 21.87], [-10.76, 3.09, 21.31], [-9.91, 0.96, 20.59], [-8.35, 2.99, 20.21], [-11.79, 1.66, 19.31], [-10.25, -2.37, 18.96], [-9.51, 1.66, 18.34], [-7.88, 3.51, 17.81], [-5.63, 3.16, 31.34], [-4.11, 5.05, 30.9], [-3.61, 2.62, 30.18], [-2.12, 4.47, 29.86], [-6.1, 2.67, 28.98], [-4.56, 4.58, 28.49], [-3.75, 2.46, 27.81], [-2.16, 4.51, 27.45], [-5.65, 3.14, 26.55], [-4.05, -0.93, 26.19], [-3.25, 3.09, 25.49], [-1.7, 5.01, 24.92], [-5.6, 3.3, 24.22], [-4.1, 5.08, 23.83], [-3.7, 2.61, 23.0], [-2.19, 4.39, 22.69], [-6.11, 2.67, 21.9], [-4.62, 4.61, 21.37], [-3.81, 2.47, 20.66], [-2.23, 4.49, 20.43], [-5.71, 3.11, 19.36], [-3.97, -0.9, 19.01], [-3.27, 3.1, 18.45], [-1.65, 5.11, 18.25]], "largest_force_eV_per_A": 0.057}, "notes_on_the_results": {"warnings": ["TiSe₂ has few states at its Fermi level, which its faces, strain or doping can therefore move, and it's calculated without spin–orbit coupling."]}, "run_times": ["structure search with the learned potential PET-MAD and D3 (138 atoms): 222 s on 16 vCPUs (AMD EPYC).", "r²SCAN+rVV10 relaxation of a slab in our DFT code, 7 runs (42 to 138 atoms): 105 to 851 s each on 16 vCPUs (AMD EPYC, Intel Xeon).", "r²SCAN+rVV10 single point of a slab in our DFT code, 6 runs (96 to 138 atoms): 151 to 659 s each on 60 vCPUs (AMD EPYC, Intel Xeon).", "r²SCAN+rVV10 single point of a slab in our DFT code (42 atoms): 77 s on 16 vCPUs (AMD EPYC)."]}